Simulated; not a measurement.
{"formula": "Li5GaO4", "space_group": "Pbca", "property": "lattice thermal conductivity", "of": {"temperature_K": 600}, "method": {"name": "the phonons' Boltzmann equation with three-phonon, four-phonon and isotope scattering, and wave-like tunnelling between branches, on forces from r²SCAN", "program": "The DFT code, phono3py 4.13 and FourPhonon 1.3, with our own scripts for the force constants", "known_error": "In our test of r²SCAN near 300 K on 7 crystals with such strongly damped phonons, it was typically a factor of 1.4 from the measured value, and mostly too low."}, "notes": ["The conductivity is a mean over directions, for the perfect lattice as it is at 0 K, whether or not that survives to this temperature.", "The force constants were fitted to the forces in 36 randomly displaced supercells, with Born charges found by perturbation theory with r²SCAN.", "The strongest bonds set the cubic forces' share, which says little of a loosely held atom.", "The carriers' medians are weighted by the heat that each mode carries, and that of the free path needn't be the product of the other two. These medians follow whichever modes still carry the heat, so more scattering can raise them.", "Branches are counted from the lowest at each wavevector.", "The phonons' mesh has 125 wavevectors, and a listed mode's share of the heat is that of all its equivalent wavevectors together. The modes nearest Γ also stand for the longer waves that the mesh misses, so their shares, and those of the lowest frequencies, depend on the mesh.", "Tunnelling between branches is in the conductivity, and is left out of the shares of the heat and of the medians.", "Wavevectors q are in the reciprocal axes of the conventional cell.", "The remaining notes are on the crystal's structure and ground state.", "The gap in r²SCAN is typically 20 to 30% too narrow, by our tests."], "caution": "Some of these results are doubtful; see the notes after them.", "values": {"conductivity_W_per_m_K": 3.2, "conductivity_by_axis_W_per_m_K": {"a": 3.3, "b": 3.2, "c": 3.1}, "isotopically_pure_conductivity_W_per_m_K": 3.2, "conductivity_in_100_nm_grains_W_per_m_K": 2.7, "conductivity_by_axis_within_one_100_nm_grain_W_per_m_K": {"a": 2.9, "b": 2.7, "c": 2.6}, "frequency_below_which_heat_is_carried_in_100_nm_grains_cm-1": {"50%": 74, "90%": 139}, "percent_of_heat_by_the_lowest_three_branches_in_100_nm_grains": 69, "lattice_thermal_diffusivity_mm2_per_s": 0.81, "isochoric_heat_capacity_MJ_per_m3_K": 4.01, "heat_carriers": {"median_free_path_nm": 19, "median_speed_km_per_s": 3.9, "median_lifetime_ps": 3.7, "percent_of_heat_capacity_that_carries_half_the_heat": 0.33}, "frequency_below_which_heat_is_carried_cm-1": {"50%": 73, "90%": 128}, "percent_of_heat_by_frequency_cm-1": {"0 to 40": 14, "40 to 60": 27, "60 to 80": 23, "80 to 100": 14, "100 to 120": 11, "120 to 140": 5, "140 to 160": 3, "over 160": 5}, "percent_of_heat_by_branch": {"1": 31, "2": 21, "3": 23, "4": 4, "5": 6, "6": 2, "7 to 240": 12}, "modes_that_carry_the_most_heat": [{"branch": 1, "at": "q = (0, 1/5, 1/5)", "equivalent_wavevectors": 4, "frequency_cm-1": 40, "speed_km_per_s": 3.8, "lifetime_ps": 19, "percent_of_heat": 3.6}, {"branch": 3, "at": "q = (0, 0, 1/5)", "equivalent_wavevectors": 2, "frequency_cm-1": 50, "speed_km_per_s": 6.6, "lifetime_ps": 11, "percent_of_heat": 3.5}, {"branch": 3, "at": "q = (1/5, 0, 0)", "equivalent_wavevectors": 2, "frequency_cm-1": 52, "speed_km_per_s": 6.9, "lifetime_ps": 9.5, "percent_of_heat": 3.4}, {"branch": 1, "at": "q = (1/5, 1/5, 0)", "equivalent_wavevectors": 4, "frequency_cm-1": 41, "speed_km_per_s": 3.9, "lifetime_ps": 17, "percent_of_heat": 3.3}, {"branch": 3, "at": "q = (0, 1/5, 0)", "equivalent_wavevectors": 2, "frequency_cm-1": 50, "speed_km_per_s": 6.8, "lifetime_ps": 9.1, "percent_of_heat": 3.1}, {"branch": 1, "at": "q = (1/5, 0, 1/5)", "equivalent_wavevectors": 4, "frequency_cm-1": 40, "speed_km_per_s": 3.8, "lifetime_ps": 16, "percent_of_heat": 3.0}, {"branch": 1, "at": "q = (1/5, 1/5, 1/5)", "equivalent_wavevectors": 8, "frequency_cm-1": 51, "speed_km_per_s": 3.9, "lifetime_ps": 7.5, "percent_of_heat": 2.6}, {"branch": 2, "at": "q = (1/5, 1/5, 1/5)", "equivalent_wavevectors": 8, "frequency_cm-1": 52, "speed_km_per_s": 3.9, "lifetime_ps": 7.1, "percent_of_heat": 2.5}], "heat_capacity_weighted_anharmonic_linewidth_percent_of_frequency": 5.7, "cubic_forces_at_classical_thermal_displacements_percent_of_harmonic": 29, "four_phonon_percent_of_heat_carrying_phonons_scattering": 7, "tunnelling_percent_of_conductivity": 33}, "structure": {"cell": {"a": 9.046, "b": 9.135, "c": 9.115}, "sites": [["Li", "8c", 0.1032, 0.1568, 0.1184], ["Li", "8c", 0.1044, 0.6465, 0.8729], ["Li", "8c", 0.127, 0.1211, 0.8543], ["Li", "8c", 0.164, 0.1202, 0.3927], ["Li", "8c", 0.1401, 0.6063, 0.6113], ["Ga", "8c", 0.1175, 0.6175, 0.1453], ["O", "8c", -0.0005, 0.7439, 0.0325], ["O", "8c", 0.0131, 0.0049, 0.2497], ["O", "8c", 0.2385, 0.7453, 0.2491], ["O", "8c", 0.2446, 0.5338, 0.0083]], "relaxed_in": "r²SCAN", "starting_structure": "a measured one from the Crystallography Open Database"}, "ground_state": {"method": "r²SCAN", "program": "dft", "energy_above_hull_meV_per_atom": 0, "magnetic_order": "none"}, "notes_on_the_results": {"notes": ["The conductivity would be 5% higher without four-phonon scattering, and unchanged in the relaxation-time approximation.", "Our own correction for the longest sound waves, which phono3py's mesh samples poorly, gives 12% of the conductivity.", "The grains' walls are taken to scatter every phonon. The conductivity in grains includes 1.1 W/(m K) of tunnelling, which was calculated again with the walls' scattering added to the modes' widths. The values by axis within one grain include tunnelling.", "Tunnelling isn't calculated again for the mean values without four-phonon scattering and with one isotope of each element, but is held at 1.1 W/(m K).", "By the fitted force constants, the lowest optical mode at Γ is 121 cm⁻¹, with 63% of its kinetic energy on Ga, 25% on O and 12% on Li; and the lowest mode of the waves that double the cell, at q = (0, 0, 1/2), is 78 cm⁻¹, moving the atoms mostly along b, with 47% of its kinetic energy on Ga, 34% on O and 19% on Li. A mode can be low because its atoms are heavy, so these shares needn't show which atom is held most loosely.", "At 600 K its phonons are strongly damped. Heat then also shifts their frequencies, which is left out, and can change the value by a third or more.", "A separate calculation of its harmonic spectrum, by frozen waves, found no imaginary mode at its own wavevectors."]}, "run_times": {"this_property": ["Drawing of randomly displaced supercells: 10 s on 4 vCPUs (AMD EPYC).", "r²SCAN single point, 40 runs: from 10 s (240 atoms, 1 k-point) to 76 s (400 atoms, 2 k-points) on 16 vCPUs, summing to 19 min.", "r²SCAN DFPT permittivity and Born charges with their ground state (80 atoms, 3×3×3 k-mesh, further k-points of its own for the field's response): 30 s on 16 vCPUs (AMD EPYC).", "phono3py and FourPhonon, phonon Boltzmann transport with three-phonon scattering and randomly sampled four-phonon processes, after a fit of force constants to given forces (80 atoms, 125 three-phonon q-points): 21 min on 32 vCPUs (AMD EPYC).", "Together these used 16 vCPU-hours."]}}